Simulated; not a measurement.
{"formula": "K3Ce2TiS6", "space_group": "C2/m", "property": "effective masses", "method": {"name": "r²SCAN+rVV10 without spin–orbit coupling or phonons, as the bare bands' conductivity masses, averaged over each edge's carriers at 300 K", "program": "The DFT code and BoltzTraP2 26.3.1"}, "notes": ["A carrier's mass is the harmonic mean over directions.", "The distance to the next band is the least at one k-point, among the states within 0.1 eV of the edge.", "The masses are averaged over magnetic domains.", "The moments are held in their order, which a real crystal may have lost at 300 K. Another order, even of nearly the same energy, can halve or double a heavy mass.", "Values are capped at 50 mₑ. A heavier mass is only rough, and the interpolation's noise can make it far too light.", "The remaining notes are on the crystal's structure and ground state.", "r²SCAN leaves the 4f electron of trivalent Ce at the Fermi level, which can make an insulator a metal. A partly filled 4f shell has several states in r²SCAN, and a calculation can end in one that is up to 0.1 eV per atom above the lowest.", "Beside the open 4f shell of trivalent Ce, Eu or Yb, the gap in r²SCAN+rVV10 usually opens at the 4f levels, and was 4 to 8 times too narrow in our tests on five oxides.", "r²SCAN+rVV10 can choose the wrong magnetic order, or give one to a crystal that really has none."], "caution": "Some of these results are doubtful; see the notes after them.", "structure": {"cell": {"a": 7.019, "b": 12.12, "c": 7.615, "beta": 107.67}, "sites": [["K", "2a", 0, 0, 0], ["K", "4g", 0, 0.3303, 0], ["Ce", "4h", 0, 0.1685, 0.5], ["Ti", "2d", 0, 0.5, 0.5], ["S", "4i", 0.2659, 0, 0.698], ["S", "8j", 0.2235, 0.3461, 0.7041]], "relaxed_in": "r²SCAN+rVV10", "starting_structure": "a calculated one from the Alexandria database"}, "values": {"electron_mass_mₑ": 3.5, "electron_masses_by_direction_mₑ": {"along c": 2.4, "along b": 3.8, "normal to the bc plane": 5.2}, "electron_density_of_states_mass_mₑ": 3.1, "effective_density_of_conduction_states_at_300_K_per_cm3": 1.4e+20, "distance_to_the_next_conduction_band_of_its_spin_eV": 0.05, "hole_mass_mₑ": "over 50", "hole_masses_by_direction_mₑ": {"at 9° from c": "over 50", "along b": "over 50", "at 9° from the normal to the bc plane": "over 50"}, "hole_density_of_states_mass_mₑ": 26, "effective_density_of_valence_states_at_300_K_per_cm3": 3.3e+21, "distance_to_the_next_valence_band_of_its_spin_eV": 0.03}, "ground_state": {"method": "r²SCAN+rVV10", "program": "dft", "energy_above_hull_meV_per_atom": 56, "magnetic_order": "antiferromagnetic"}, "notes_on_the_results": {"notes": ["Holes: 580 mₑ at 9° from c, 770 along b and 1100 at 9° from the normal to the bc plane, with a harmonic mean of 770. Their density-of-states mass, with all bands and valleys, is 26.1 mₑ. At the edge's own wavevector, the next band of its spin lies 0.04 eV lower. Among the states within 0.1 eV of the edge, that vertical distance falls to about 0.03 eV.", "The gap of these bands, 0.23 eV, is well under HSE06's, 2.25, but HSE06 can overstate the gaps of such compounds, so either may be the nearer.", "The real crystal may be a metal, without these band edges.", "The conduction band may be cerium's 4f, which r²SCAN misplaces.", "The magnetic cell is twice as large as the crystal's primitive cell. That folds the bands, so the next band can be the same one, brought from another wavevector."], "on_the_method": {"known_error": "We have no test on magnets or on bands as narrow as its electrons' and holes', whose masses depend strongly on the functional, and whose real carriers often hop as small polarons."}}, "run_times": {"this_property": ["r²SCAN+rVV10 single point with band energies, 5 runs (24 atoms, 80 k-points, spin-polarised): from 40 s (bands at 40 k-points) to 3.8 min (bands at 320 k-points) on 16 vCPUs, summing to 10 min.", "BoltzTraP2, band interpolation and Boltzmann transport (24 atoms, 12 bands, 301 irreducible k-points): 4 s on 4 vCPUs (Intel Xeon).", "Together these used 2.8 vCPU-hours."]}}